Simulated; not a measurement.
{"formula": "Ge2TeSe", "space_group": "Pmc2_1", "property": "electronic permittivity and Born charges", "method": {"name": "HSE06 perturbation theory, with the ions held, on the structure from r²SCAN+rVV10", "program": "dft", "known_error": "In our tests of HSE06 on 19 crystals without moments, the electronic permittivity was typically 2% from the measured one, and at worst 35% too low."}, "notes": ["The structure's stability wasn't tested in HSE06.", "The values leave out spin–orbit coupling."], "caution": "Some of these results are doubtful; see the notes after them.", "values": {"electronic_permittivity": null, "refractive_index": null, "principal_refractive_indices": null, "birefringence": null, "reflectance_below_the_gap": null, "electronic_polarisability_Å3_per_formula_unit": null, "electronic_permittivity_tensor": null, "born_charges_e": null}, "structure": {"cell": {"a": 4.072, "b": 4.213, "c": 11.829}, "sites": [["Ge", "2a", 0, 0.0604, 0], ["Ge", "2b", 0.5, 0.4622, 0.2355], ["Te", "2a", 0, 0.0589, 0.7636], ["Se", "2b", 0.5, 0.4644, 0.0196]], "relaxed_in": "r²SCAN+rVV10", "starting_structure": "a calculated one from the Alexandria database"}, "ground_state": {"method": "r²SCAN+rVV10", "program": "dft", "energy_above_hull_meV_per_atom": 66, "magnetic_order": "none"}, "notes_on_the_results": {"notes": ["The numbers that follow are only as calculated, and are too unsure to count as results. The response to a field didn't converge with the k-points of our usual mesh, and no finer one was run.", "Electronic permittivity ε∞, with the ions held: 26.63 along a, 24.80 along b and 19.28 along c, with a mean of 23.57. Well below the gap and above the vibrations, the mean gives a refractive index of 4.855, and the birefringence is 0.769.", "Born charges in e, as means over directions: Ge1 +4.05 (principal values +2.37, +4.24 and +5.54), Ge2 +5.91 (principal values +2.66, +7.26 and +7.80), Te −6.42 (principal values −7.44, −6.98 and −4.84), Se −3.54 (principal values −4.53, −3.60 and −2.49).", "Where the gap without exact exchange is narrow or closed, as it is here, HSE06's electronic permittivity can be far off.", "The remaining notes are on the crystal's structure and ground state.", "In r²SCAN+rVV10, a gap as narrow as this crystal's is often half the real one, or less."]}, "run_times": {"this_property": ["HSE06 single point (8 atoms, 36 k-points): 22 s on 16 vCPUs (AMD EPYC).", "HSE06 DFPT permittivity and Born charges with their ground state (8 atoms, 36 k-points): 17 min on 16 vCPUs (AMD EPYC).", "Together these used 4.6 vCPU-hours."]}}